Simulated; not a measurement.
{"material": "Ni(111) on AlF₃(11−20) (rhombohedral trifluoride structure)", "family": "metal films on oxides and halides", "design": {"metal": "Ni(111)", "substrate": "AlF3(11-20)"}, "interface": "Ni(111) on AlF₃(11−20) (rhombohedral trifluoride structure)", "metal_structure": "fcc", "model": "A clean film on a clean face, at 0 K. It is strained to a common cell with at least six of its atoms to a layer, and never to a smaller one or a multiple of that, even where the two lattices match, so it usually meets the face at many different sites. The work of adhesion is the work to part them, or twice the metal's surface energy if that is less. The contact angle follows from it by the Young–Dupré equation.", "method": "r²SCAN+rVV10 with PAW at 450 eV, in the DFT code. The learned potential PET-MAD searched for the face's reconstruction and the film's placing, and DFT relaxed the lowest that it found, with the ceramic's lower half held and the film's outer layers rigid. There is no dipole correction. Each material's crystal and surface energy, and an insulator's band edges, were calculated once beforehand, and aren't among this design's timed runs.", "check_against_measurements": {"summary": "The work of adhesion was compared with published wetting, mostly read at second hand (Harding 1970, Ogino 1973, Li 1992, Gladkikh 2015, and others). Nearly all is of liquid drops, whose works were divided by 0.78, the median ratio of the liquids' measured tensions to the calculated surface energies. On 46 pairs, changes were 0.73 J/m² off, against 0.84 for predicting none, but changes of substrate alone were no better than predicting none, and Fe, Co and Ni on silica came out about 1 J/m² too low. So the least change is supported only for a change of metal. A single contact angle, fitted to all pairs, does better, at 0.60. Pairs that reacted in the laboratory were left out, though some are allowed here, such as Ti on MgO. The angle was not scored, and the height and the barrier are unchecked. Three pairs that were found later, on Y₂O₃ and BaTiO₃, were missed by 0.4 to 0.6 J/m², and leave those figures nearly as they are. Only 16 of the listed crystals were compared, so the rest are unchecked, as are films of Sb, Bi and compounds.", "properties": {"work of adhesion": {"bar": "missed, with an error in a change of 0.73 J/m² where at most 0.45 was allowed, and 73% of signs right where 80% were needed", "least_change_taken_as_resolved": "0.8 J/m²"}}, "failed": {"a work of adhesion's change between two substrates": "an error in a change of 0.68 J/m², against a bar of 0.45 and 0.60 for predicting no change"}}, "warnings": ["The pair was screened for reactions by a potential with no spin, which can miss this metal's."], "work_of_adhesion_J_per_m2": 0.3, "work_to_part_J_per_m2": 0.3, "work_to_part_before_sides_relax_J_per_m2": 0.33, "work_to_part_by_PET_MAD_J_per_m2": 0.2, "given_back_as_sides_relax_J_per_m2": {"film": 0.01, "ceramic": 0.02}, "contact_angle_degrees": 151, "metal_surface_energy_J_per_m2": 2.47, "ceramic_surface_energy_mean_of_both_faces_J_per_m2": 1.27, "first_layer_above_highest_ceramic_atom_angstrom": 2.4, "first_layer_to_nearest_ceramic_atom": {"Ni–F": {"least_angstrom": 2.42, "mean_angstrom": 3.03, "film_atoms": 14, "film_atoms_near_the_least": 3, "near_means_within_angstrom": 0.35}, "Ni–Al": {"least_angstrom": 3.8, "mean_angstrom": 4.15, "film_atoms": 14, "film_atoms_near_the_least": 8, "near_means_within_angstrom": 0.35}}, "in_the_top_angstrom_of_a_cell_of_the_bare_face": "3 F", "area_angstrom2": 69.3, "film_principal_strains": [0.0166, -0.0647], "angle_as_laid_between_film_shortest_in_plane_bond_and_face_shortest_repeat_degrees": 25.3, "k_mesh": [3, 3, 1], "electron_barrier_with_HSE06_edges_eV": 1.89, "ceramic_HSE06_gap_on_its_mesh_eV": 10.71, "barrier_range_over_the_middle_atoms_eV": 0.22, "barrier_definition": "The bulk's HSE06 conduction edge, lined up on the electrostatic potential at the slab's middle atoms, less the slab's r²SCAN+rVV10 Fermi level. The range is the span of those atoms' line-ups. That span is between single sites of a thin, relaxed slab, and isn't the mean's error. In 173 test designs the innermost atoms alone moved the mean by at most about 0.25 eV.", "bulk_HSE06_and_r2SCAN_edges_seconds_on_16_CPUs": 45, "crystals": ["AlF₃ is indexed in R-3c, with a = 4.802 Å, c = 12.491 Å, as DFT relaxed it. It started from the Crystallography Open Database's entry 1000467, which PET-MAD relaxed first."], "structure_relaxed_by_PET_MAD": {"cell_angstrom": [[-6.65, 4.994, 0.0], [-7.217, -4.994, 0.0], [0.0, 0.0, 29.218]], "elements": ["F", "F", "F", "F", "F", "F", "Al", "Al", "Al", "Al", "F", "F", "F", "F", "F", "F", "F", "F", "F", "F", "F", "F", "Al", "Al", "Al", "Al", "F", "F", "F", "F", "F", "F", "F", "F", "F", "F", "F", "F", "Al", "Al", "Al", "Al", "F", "F", "F", "F", "F", "F", "F", "F", "F", "F", "F", "F", "Al", "Al", "Al", "Al", "F", "F", "F", "F", "F", "F", "Ni", "Ni", "Ni", "Ni", "Ni", "Ni", "Ni", "Ni", "Ni", "Ni", "Ni", "Ni", "Ni", "Ni", "Ni", "Ni", "Ni", "Ni", "Ni", "Ni", "Ni", "Ni", "Ni", "Ni", "Ni", "Ni", "Ni", "Ni", "Ni", "Ni", "Ni", "Ni", "Ni", "Ni", "Ni", "Ni", "Ni", "Ni", "Ni", "Ni", "Ni", "Ni", "Ni", "Ni", "Ni", "Ni", "Ni", "Ni", "Ni", "Ni", "Ni", "Ni", "Ni", "Ni", "Ni", "Ni"], "positions_angstrom": [[-3.936, 0.872, 5.5], [-10.87, 0.872, 5.5], [-6.182, 4.122, 5.5], [-6.466, -0.872, 5.5], [-1.734, 0.0, 6.392], [-8.668, 0.0, 6.392], [-6.637, 4.937, 6.85], [-6.921, -0.057, 6.85], [-3.481, 0.057, 6.85], [-10.415, 0.057, 6.85], [-5.201, -0.0, 7.476], [-12.135, -0.0, 7.476], [-7.426, -3.464, 7.646], [-7.142, 1.531, 7.646], [-10.193, -1.53, 7.646], [-3.259, -1.53, 7.646], [-7.367, -1.031, 8.249], [-7.084, 3.963, 8.249], [-3.035, 1.031, 8.248], [-9.968, 1.031, 8.248], [-5.059, 2.497, 8.707], [-5.343, -2.497, 8.707], [-10.549, -2.469, 9.167], [-3.616, -2.469, 9.167], [-7.069, -2.525, 9.167], [-6.786, 2.47, 9.167], [-8.809, -2.497, 9.636], [-8.526, 2.497, 9.636], [-6.526, 0.996, 10.129], [-6.81, -3.998, 10.129], [-10.808, -0.996, 10.129], [-3.874, -0.996, 10.129], [-3.716, 1.541, 10.666], [-10.649, 1.542, 10.668], [-6.405, 3.452, 10.667], [-6.688, -1.542, 10.666], [-1.734, -0.0, 11.12], [-8.664, 0.008, 11.118], [-6.641, 4.97, 11.549], [-6.925, -0.027, 11.553], [-3.476, 0.027, 11.553], [-10.408, 0.025, 11.55], [-5.201, -0.002, 12.055], [-12.133, -0.003, 12.054], [-7.525, -3.518, 12.494], [-7.241, 1.467, 12.515], [-10.076, -1.476, 12.49], [-3.159, -1.466, 12.513], [-7.289, -0.941, 13.136], [-7.009, 4.069, 13.131], [-3.111, 0.94, 13.131], [-10.042, 0.932, 13.129], [-5.056, 2.493, 13.251], [-5.338, -2.491, 13.254], [-10.542, -2.449, 13.862], [-3.615, -2.469, 13.872], [-7.062, -2.544, 13.867], [-6.782, 2.477, 13.863], [-8.802, -2.513, 14.401], [-8.526, 2.5, 14.398], [-11.022, -1.591, 15.205], [-4.124, -1.715, 15.275], [-6.278, 1.762, 15.284], [-6.563, -3.379, 15.225], [-11.794, -0.743, 17.717], [-14.262, -0.39, 17.728], [-15.84, -2.173, 17.716], [-10.202, 1.034, 17.726], [-15.132, 1.753, 17.714], [-16.697, -0.024, 17.729], [-18.289, -1.813, 17.643], [-12.679, 1.398, 17.662], [-17.569, 2.109, 17.719], [-19.157, 0.327, 17.752], [-13.542, 3.543, 17.732], [-13.392, -2.534, 17.678], [-21.631, 0.68, 17.734], [-15.978, 3.895, 17.725], [-10.512, -0.383, 19.719], [-12.96, -0.024, 19.703], [-14.549, -1.812, 19.703], [-16.141, -3.592, 19.721], [-13.83, 2.112, 19.705], [-15.42, 0.329, 19.723], [-17.018, -1.457, 19.698], [-11.388, 1.758, 19.681], [-16.288, 2.471, 19.715], [-17.871, 0.692, 19.722], [-19.452, -1.099, 19.704], [-18.756, 2.826, 19.7], [-20.333, 1.043, 19.721], [-14.702, 4.254, 19.722], [-9.206, 0.008, 21.717], [-11.663, 0.365, 21.717], [-13.25, -1.419, 21.717], [-14.837, -3.202, 21.717], [-12.532, 2.505, 21.717], [-14.119, 0.722, 21.717], [-15.706, -1.062, 21.717], [-17.293, -2.846, 21.717], [-14.988, 2.862, 21.717], [-16.575, 1.078, 21.717], [-18.162, -0.705, 21.717], [-17.444, 3.219, 21.717], [-19.031, 1.435, 21.717], [-20.618, -0.349, 21.717], [-11.902, -0.943, 23.718], [-14.358, -0.586, 23.718], [-15.945, -2.37, 23.718], [-10.315, 0.84, 23.718], [-15.227, 1.554, 23.718], [-16.814, -0.23, 23.718], [-18.401, -2.013, 23.718], [-12.771, 1.197, 23.718], [-17.683, 1.911, 23.718], [-19.27, 0.127, 23.718], [-13.64, 3.338, 23.718], [-13.489, -2.727, 23.718], [-21.726, 0.484, 23.718], [-16.096, 3.694, 23.718]]}, "structure_relaxed_by_DFT": {"cell_angstrom": [[-6.65, 4.994, 0.0], [-7.217, -4.994, 0.0], [0.0, 0.0, 29.218]], "elements": ["F", "F", "F", "F", "F", "F", "Al", "Al", "Al", "Al", "F", "F", "F", "F", "F", "F", "F", "F", "F", "F", "F", "F", "Al", "Al", "Al", "Al", "F", "F", "F", "F", "F", "F", "F", "F", "F", "F", "F", "F", "Al", "Al", "Al", "Al", "F", "F", "F", "F", "F", "F", "F", "F", "F", "F", "F", "F", "Al", "Al", "Al", "Al", "F", "F", "F", "F", "F", "F", "Ni", "Ni", "Ni", "Ni", "Ni", "Ni", "Ni", "Ni", "Ni", "Ni", "Ni", "Ni", "Ni", "Ni", "Ni", "Ni", "Ni", "Ni", "Ni", "Ni", "Ni", "Ni", "Ni", "Ni", "Ni", "Ni", "Ni", "Ni", "Ni", "Ni", "Ni", "Ni", "Ni", "Ni", "Ni", "Ni", "Ni", "Ni", "Ni", "Ni", "Ni", "Ni", "Ni", "Ni", "Ni", "Ni", "Ni", "Ni", "Ni", "Ni", "Ni", "Ni", "Ni", "Ni", "Ni", "Ni"], "positions_angstrom": [[-3.936, 0.872, 5.5], [-10.87, 0.872, 5.5], [-6.182, 4.122, 5.5], [-6.466, -0.872, 5.5], [-1.734, 0.0, 6.392], [-8.668, 0.0, 6.392], [-6.637, 4.937, 6.85], [-6.921, -0.057, 6.85], [-3.481, 0.057, 6.85], [-10.415, 0.057, 6.85], [-5.201, -0.0, 7.476], [-12.135, -0.0, 7.476], [-7.426, -3.464, 7.646], [-7.142, 1.531, 7.646], [-10.193, -1.53, 7.646], [-3.259, -1.53, 7.646], [-7.367, -1.031, 8.249], [-7.084, 3.963, 8.249], [-3.035, 1.031, 8.248], [-9.968, 1.031, 8.248], [-5.059, 2.497, 8.707], [-5.343, -2.497, 8.707], [-10.549, -2.469, 9.167], [-3.616, -2.469, 9.167], [-7.069, -2.525, 9.167], [-6.786, 2.47, 9.167], [-8.809, -2.497, 9.636], [-8.526, 2.497, 9.636], [-6.526, 0.996, 10.129], [-6.81, -3.998, 10.129], [-10.808, -0.996, 10.129], [-3.874, -0.996, 10.129], [-3.713, 1.524, 10.634], [-10.645, 1.525, 10.636], [-6.409, 3.469, 10.638], [-6.691, -1.524, 10.636], [-1.738, -0.005, 11.106], [-8.662, 0.013, 11.106], [-6.647, 4.972, 11.573], [-6.93, -0.032, 11.586], [-3.472, 0.035, 11.585], [-10.403, 0.026, 11.575], [-5.201, 0.0, 12.034], [-12.134, -0.002, 12.03], [-7.526, -3.512, 12.474], [-7.221, 1.458, 12.527], [-10.084, -1.484, 12.461], [-3.181, -1.458, 12.519], [-7.287, -0.978, 13.109], [-7.011, 4.047, 13.097], [-3.116, 0.983, 13.105], [-10.045, 0.959, 13.097], [-5.058, 2.49, 13.279], [-5.346, -2.494, 13.28], [-10.547, -2.406, 13.89], [-3.626, -2.463, 13.899], [-7.071, -2.578, 13.898], [-6.784, 2.481, 13.895], [-8.809, -2.502, 14.39], [-8.532, 2.502, 14.372], [-11.001, -1.309, 15.054], [-4.131, -1.603, 15.23], [-6.28, 1.708, 15.272], [-6.595, -3.622, 15.102], [-11.808, -0.821, 17.659], [-14.279, -0.462, 17.679], [-15.854, -2.247, 17.688], [-10.218, 0.962, 17.686], [-15.144, 1.679, 17.681], [-16.716, -0.099, 17.682], [-18.307, -1.889, 17.611], [-12.695, 1.322, 17.625], [-17.586, 2.031, 17.693], [-19.174, 0.252, 17.702], [-13.556, 3.472, 17.69], [-13.407, -2.608, 17.644], [-21.652, 0.602, 17.69], [-16.002, 3.817, 17.681], [-10.505, -0.401, 19.69], [-12.956, -0.044, 19.67], [-14.542, -1.828, 19.681], [-16.133, -3.61, 19.695], [-13.825, 2.096, 19.682], [-15.413, 0.313, 19.695], [-17.008, -1.472, 19.679], [-11.376, 1.739, 19.655], [-16.284, 2.454, 19.695], [-17.87, 0.67, 19.696], [-19.455, -1.118, 19.678], [-18.745, 2.808, 19.675], [-20.33, 1.023, 19.692], [-14.7, 4.235, 19.698], [-9.193, 0.021, 21.708], [-11.649, 0.377, 21.708], [-13.236, -1.406, 21.708], [-14.823, -3.19, 21.708], [-12.518, 2.518, 21.708], [-14.105, 0.734, 21.708], [-15.692, -1.05, 21.708], [-17.279, -2.833, 21.708], [-14.974, 2.874, 21.708], [-16.561, 1.091, 21.708], [-18.148, -0.693, 21.708], [-17.43, 3.231, 21.708], [-19.017, 1.448, 21.708], [-20.604, -0.336, 21.708], [-11.888, -0.931, 23.709], [-14.344, -0.574, 23.709], [-15.932, -2.358, 23.709], [-10.301, 0.853, 23.709], [-15.214, 1.566, 23.709], [-16.801, -0.217, 23.709], [-18.388, -2.001, 23.709], [-12.757, 1.21, 23.709], [-17.67, 1.923, 23.709], [-19.257, 0.14, 23.709], [-13.626, 3.35, 23.709], [-13.476, -2.714, 23.709], [-21.713, 0.496, 23.709], [-16.082, 3.707, 23.709]]}, "run_times": ["search of a film's placings with PET-MAD (120 atoms): 65 s on 16 vCPUs (AMD EPYC).", "r²SCAN+rVV10 relaxation of a slab (120 atoms): 825 s on 60 vCPUs (AMD EPYC).", "r²SCAN+rVV10 relaxation of a slab, 4 runs (56 to 64 atoms): 41 to 182 s each on 16 vCPUs (AMD EPYC, Intel Xeon).", "r²SCAN+rVV10 levels of a slab (120 atoms): 128 s on 60 vCPUs (AMD EPYC)."]}